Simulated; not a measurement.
{"formula": "Hf7ZrO16", "space_group": "I-4m2", "property": "phonon spectrum", "method": {"name": "harmonic phonons by finite displacements in r²SCAN", "program": "The DFT code for the forces and phonopy 4.13 for the interpolation, with our own scripts for the force constants and sums", "known_error": "In our tests of r²SCAN on insulators without moments, the highest optical frequency at Γ, without any longitudinal shift, was typically 1.3% from the measured one (91 crystals) and the entropy at 298 K 1.2% (62), with nine in ten within about 6 and 4%, but one soft polar mode was 30% too low."}, "notes": ["The force constants are from frozen waves at 4 distinct wavevectors, on a superlattice that is at least 14 Å across.", "The LO–TO splitting is from Born charges and ε∞ found by perturbation theory with r²SCAN.", "The sums over the modes are given whether or not the crystal survives to each temperature, and leave out anharmonicity and thermal expansion.", "An instability between the calculated wavevectors could be missed, as could a weak one to a uniform strain.", "The Debye temperature is that of a Debye spectrum with the same mean frequency, and can lie far from the usual one, which rests on the sound waves.", "A negative frequency is an imaginary one.", "Wavevectors q are in the reciprocal axes of the conventional cell.", "The values leave out spin–orbit coupling.", "The remaining notes are on the crystal's structure and ground state.", "The gap in r²SCAN is typically 20 to 30% too narrow, by our tests."], "caution": "Some of these results are doubtful; see the notes after them.", "values": {"has_imaginary_modes": false, "highest_frequency_cm-1": 731, "optical_frequencies_at_gamma_cm-1": [64, 64, 66, 75, 85, 86, 91, 91, 106, 106, 113, 116, 116, 129, 144, 144, 170, 175, 175, 178, 197, 205, 219, 219, 239, 267, 273, 312, 321, 323, 324, 326, 326, 338, 340, 340, 340, 386, 386, 446, 446, 457, 457, 459, 461, 463, 463, 525, 527, 527, 527, 557, 557, 586, 586, 589, 589, 600, 607, 608, 660, 672, 672, 691, 695, 695, 695, 731, 731], "frequencies_at_zone_boundary_cm-1": {"q = (0, 0, 1)": [28, 28, 52, 52, 56, 66, 80, 80, 86, 86, 110, 110, 113, 117, 117, 124, 139, 147, 164, 174, 183, 183, 188, 188, 194, 215, 223, 223, 283, 283, 284, 284, 291, 298, 332, 334, 337, 337, 380, 383, 384, 384, 414, 414, 473, 473, 479, 479, 487, 487, 498, 500, 574, 574, 574, 576, 585, 585, 586, 587, 624, 626, 639, 646, 672, 672, 701, 706, 707, 707, 720, 720], "q = (1/2, 0, 1/2)": [55, 61, 85, 87, 94, 95, 96, 98, 106, 109, 117, 119, 130, 132, 134, 145, 154, 168, 185, 186, 187, 188, 197, 200, 208, 216, 236, 248, 255, 256, 258, 260, 288, 288, 290, 295, 377, 380, 385, 386, 398, 402, 404, 408, 410, 411, 448, 450, 506, 510, 546, 546, 547, 548, 564, 566, 573, 574, 602, 607, 607, 607, 646, 653, 684, 687, 711, 714, 717, 718, 718, 720], "q = (1/2, 1/2, 0)": [55, 55, 62, 62, 69, 70, 73, 79, 119, 123, 148, 149, 150, 155, 155, 157, 161, 164, 166, 170, 171, 183, 188, 209, 210, 211, 213, 217, 218, 223, 230, 239, 299, 303, 322, 329, 363, 363, 370, 371, 372, 378, 408, 411, 468, 470, 471, 473, 492, 492, 492, 492, 538, 542, 576, 578, 582, 584, 604, 605, 605, 607, 637, 638, 708, 712, 712, 714, 718, 720, 727, 731]}, "dispersion_cm-1": {"(ζ, 0, 0)": {"ζ = 0": [0, 0, 0, 64, 66, 75, 85, 86, 90, 91, 105, 106, 113, 115, 116, 129, 144, 145, 170, 174, 175, 178, 197, 205, 217, 219, 229, 239, 267, 273, 312, 321, 323, 324, 326, 326, 338, 340, 340, 340, 386, 386, 446, 446, 457, 458, 459, 461, 463, 525, 527, 527, 527, 557, 557, 586, 586, 589, 589, 600, 607, 608, 660, 672, 672, 691, 694, 695, 695, 727, 731, 731], "ζ = 1/2*": [53, 53, 59, 90, 90, 92, 94, 98, 105, 107, 120, 123, 125, 135, 137, 144, 155, 166, 181, 181, 182, 190, 195, 201, 211, 217, 248, 250, 255, 260, 265, 266, 276, 277, 295, 299, 317, 320, 371, 374, 402, 412, 416, 440, 458, 460, 462, 493, 499, 503, 505, 508, 519, 532, 569, 569, 591, 593, 599, 600, 613, 614, 644, 655, 673, 703, 710, 711, 716, 718, 723, 723], "ζ = 1": [28, 28, 52, 52, 56, 66, 80, 80, 86, 86, 110, 110, 113, 117, 117, 124, 139, 147, 164, 174, 183, 183, 188, 188, 194, 215, 223, 223, 283, 283, 284, 284, 291, 298, 332, 334, 337, 337, 380, 383, 384, 384, 414, 414, 473, 473, 479, 479, 487, 487, 498, 500, 574, 574, 574, 576, 585, 585, 586, 587, 624, 626, 639, 646, 672, 672, 701, 706, 707, 707, 720, 720]}, "(ζ, ζ, 0)": {"ζ = 0": [0, 0, 0, 64, 66, 75, 85, 86, 90, 91, 105, 106, 113, 115, 116, 129, 144, 145, 170, 174, 175, 178, 197, 205, 217, 219, 229, 239, 267, 273, 312, 321, 323, 324, 326, 326, 338, 340, 340, 340, 386, 386, 446, 446, 457, 458, 459, 461, 463, 525, 527, 527, 527, 557, 557, 586, 586, 589, 589, 600, 607, 608, 660, 672, 672, 691, 694, 695, 695, 727, 731, 731], "ζ = 1/4*": [33, 38, 78, 80, 82, 90, 95, 101, 106, 111, 117, 120, 121, 123, 131, 133, 136, 154, 170, 171, 183, 192, 193, 206, 210, 222, 231, 247, 250, 253, 256, 280, 282, 291, 311, 319, 357, 358, 365, 365, 366, 388, 435, 439, 459, 462, 464, 464, 484, 506, 509, 513, 517, 564, 566, 578, 579, 589, 598, 612, 614, 616, 617, 662, 690, 693, 701, 712, 715, 726, 727, 731], "ζ = 1/2": [55, 55, 62, 62, 69, 70, 73, 79, 119, 123, 148, 149, 150, 155, 155, 157, 161, 164, 166, 170, 171, 183, 188, 209, 210, 211, 213, 217, 218, 223, 230, 239, 299, 303, 322, 329, 363, 363, 370, 371, 372, 378, 408, 411, 468, 470, 471, 473, 492, 492, 492, 492, 538, 542, 576, 578, 582, 584, 604, 605, 605, 607, 637, 638, 708, 712, 712, 714, 718, 720, 727, 731]}, "(0, 0, ζ)": {"ζ = 0": [0, 0, 0, 64, 64, 66, 75, 85, 86, 91, 91, 106, 106, 113, 116, 116, 129, 145, 145, 170, 175, 175, 178, 197, 205, 219, 219, 240, 267, 273, 312, 323, 324, 326, 326, 338, 340, 340, 340, 386, 386, 446, 446, 457, 457, 459, 461, 463, 463, 525, 527, 527, 527, 557, 557, 586, 586, 589, 589, 600, 607, 608, 624, 660, 672, 672, 691, 695, 695, 695, 731, 731], "ζ = 1/2*": [-17, -17, 63, 66, 66, 72, 82, 82, 89, 89, 91, 108, 108, 117, 120, 120, 135, 149, 157, 160, 160, 191, 191, 195, 200, 223, 223, 229, 283, 287, 312, 312, 312, 313, 328, 330, 333, 333, 383, 406, 406, 411, 414, 417, 417, 429, 429, 475, 475, 535, 535, 556, 558, 558, 559, 577, 585, 585, 587, 588, 613, 616, 630, 654, 672, 672, 696, 701, 701, 701, 726, 726], "ζ = 1": [28, 28, 52, 52, 56, 66, 80, 80, 86, 86, 110, 110, 113, 117, 117, 124, 139, 147, 164, 174, 183, 183, 188, 188, 194, 215, 223, 223, 283, 283, 284, 284, 291, 298, 332, 334, 337, 337, 380, 383, 384, 384, 414, 414, 473, 473, 479, 479, 487, 487, 498, 500, 574, 574, 574, 576, 585, 585, 586, 587, 624, 626, 639, 646, 672, 672, 701, 706, 707, 707, 720, 720]}}, "density_of_states": {"bin_width_cm-1": 40, "percent_of_modes": [1, 6, 10, 8, 8, 7, 4, 5, 4, 5, 6, 4, 3, 5, 7, 6, 2, 8, 3]}, "mean_frequency_cm-1": 359, "mean_frequency_by_element_cm-1": {"Hf": 150, "Zr": 219, "O": 460}, "debye_temperature_of_the_mean_frequency_K": 689, "widest_gap_cm-1": 0, "zero_point_energy_meV_per_atom": 66.8, "vibrational_free_energy_meV_per_atom": {"50 K": 67, "100 K": 65, "200 K": 54, "298 K": 37, "600 K": -53, "1000 K": -227}, "vibrational_entropy_J_per_K_mol_atoms": {"50 K": 1.8, "100 K": 5.8, "200 K": 13.8, "298 K": 20.6, "600 K": 35.5, "1000 K": 47.6}, "isochoric_heat_capacity_J_per_K_mol_atoms": {"50 K": 3.6, "100 K": 8.3, "200 K": 15.0, "298 K": 18.9, "600 K": 23.0, "1000 K": 24.2}, "isochoric_specific_heat_at_298_K_J_per_g_K": 0.284, "mean_on_site_force_constant_N_per_m": {"Hf": 340, "Zr": 332, "O": 230}, "rms_displacement_along_one_axis_at_298_K_Å": null, "rms_displacement_along_one_axis_at_0_K_Å": null, "rms_displacement_by_axis_at_298_K_Å": null}, "structure": {"cell": {"a": 7.16, "c": 10.412}, "sites": [["Hf", "2a", 0, 0, 0], ["Hf", "4f", 0, 0.5, 0.0005], ["Hf", "8h", 0.2501, 0.7501, 0.25], ["Zr", "2b", 0, 0, 0.5], ["O", "8i", 0.2484, 0, 0.152], ["O", "8i", 0.2504, 0, 0.9021], ["O", "8i", 0.2503, 0, 0.6521], ["O", "8i", 0.2515, 0, 0.4013]], "relaxed_in": "r²SCAN", "starting_structure": "an ordered model of a disordered alloy, made by putting other elements into a structure from the Materials Project or the Crystallography Open Database and relaxing it with the learned potential PET-OMat"}, "ground_state": {"method": "r²SCAN", "program": "dft", "energy_above_hull_meV_per_atom": 45, "magnetic_order": "none"}, "notes_on_the_results": {"notes": ["No mode is imaginary at the wavevectors that were calculated. Between them the interpolation dips to 17i cm⁻¹ in a few modes, which is probably its own error. Calculated directly at q = (0, 0, 2/3), where it gave 16i, the lowest mode is 24 cm⁻¹.", "The optical frequencies at Γ are without the shift of the longitudinal modes, which takes none above the highest.", "The zone's boundary is listed only where a wave doubles the cell. The softest mode there has 86% of its kinetic energy on Hf, and moves the atoms mostly perpendicular to c.", "The spectrum has no gap wider than 6 cm⁻¹.", "The displacements are unsettled and may be far off, and the sums at 50 to 200 K are less sure than the rest, since they rest on the longest waves, which the interpolation makes too soft.", "The dispersion's lines are in the reciprocal axes of the conventional cell, and run from Γ up to the wave that doubles the primitive cell. A point with * is interpolated, which is least sure for the lowest branches, and can make a real mode imaginary. At ζ = 0 the longitudinal modes have their shift for that direction. Here the interpolation may well make the lowest modes too soft."]}, "run_times": {"this_property": ["r²SCAN single point, 2 runs (24 atoms): 28 s (4×4×4 k-mesh) and 30 s (75 k-points) on 4 vCPUs (AMD EPYC).", "r²SCAN single point, 123 runs: from 12 s (24 atoms, 4×4×4 k-mesh) to 95 s (72 atoms, 25 k-points) on 16 vCPUs, summing to 78 min.", "r²SCAN DFPT permittivity and Born charges with their ground state (24 atoms, 75 k-points, further k-points of its own for the field's response): 11 s on 16 vCPUs (AMD EPYC).", "phonopy, phonon spectrum and thermal properties from given force constants (24 atoms): 7 s on 4 vCPUs (AMD EPYC).", "phonopy, phonon density of states from given force constants (24 atoms): 4 s on 4 vCPUs (AMD EPYC).", "phonopy, phonon dispersion from given force constants (24 atoms): 2 s on 4 vCPUs (AMD EPYC).", "Together these used 21 vCPU-hours."]}}